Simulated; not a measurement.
{"formula": "BaMo(AsO4)2", "space_group": "P-3", "property": "orbital make-up of the electronic states", "method": {"name": "r²SCAN+U (U = 2.7 eV on Mo), with Löwdin's projections of the states", "program": "our DFT code", "known_error": "In our tests on eleven compounds of Cr to Ni, VASP's U, which acts on other orbitals than our DFT code's, gave the d states 1 to 9 points more of the valence edge, in one made the lowest empty state another band's, and moved the d states' centre up by up to 0.4 eV and the anion's p down by up to 0.6 in the five where those were compared, while another choice of orbitals often changes a share by 10 to 60% of itself."}, "notes": ["Our DFT code projects the states on free atoms' orbitals, made orthogonal by Löwdin's method, and our own script averages over energy, so counts and shares are approximate.", "A shell's centre is the mean energy of the middle 80% of its filled states, over all its element's atoms, and its marks are the means around their 10% and 90% points. Its count includes its share of the bonds, so a formally empty shell has one too.", "What a shell has below the lowest energy that is counted, as in the 2s bands of N, O and F, is left out, so its count can be short.", "Energies are from the valence-band top, and states are counted down to −12 eV, or −17 for Ba 5p and As 4s. A shell may have gaps between its marks, so its centre is a mean and needn't be a level. Weight in a distant band can pull a mark far out, and the centre too.", "The U lowers the filled states of the shell that it acts on and raises the empty ones, so these figures depend on its size.", "The shares of the highest filled and the lowest empty state are means over any states that are degenerate with them. Those within 0.3 eV can differ, since a flatter band nearby can outweigh that state.", "The rest of the states lies in shells that aren't named, such as most elements' outer s, or in no orbital, as between the atoms. Most metals' empty p shells aren't projected on, so their neighbours' counts and shares take in part of that weight.", "The empty d shell of Ba is projected on for the shares, and not for the counts.", "The d shell of Ba is wide enough to take in part of the neighbours' states, so its weight in the filled states can be too high.", "These states are calculated without spin–orbit coupling, which would split Ba 5p.", "The remaining notes are on the crystal's structure and ground state.", "The gap in r²SCAN+U may be too narrow, but a U on Mo or W can also open a gap in a crystal that is really a metal.", "r²SCAN+U can choose the wrong magnetic order, or give one to a crystal that really has none."], "caution": "The crystal's structure or ground state is in some doubt; see the notes after the results.", "structure": {"cell": {"a": 5.048, "c": 7.921}, "sites": [["Ba", "1a", 0, 0, 0], ["Mo", "1b", 0, 0, 0.5], ["As", "2d", "1/3", "2/3", 0.2746], ["O", "2d", "1/3", "2/3", 0.0649], ["O", "6g", 0.034, 0.3289, 0.3407]], "relaxed_in": "r²SCAN+U (U = 2.7 eV on Mo)", "starting_structure": "a calculated one from the Alexandria database"}, "values": {"filled_shells": {"Ba 5p": {"electrons_per_atom": 6.0, "centre_eV": -11.37, "lower_mark_eV": -11.5, "upper_mark_eV": -11.1}, "Mo 4d": {"electrons_per_atom": 3.7, "centre_eV": -3.53, "lower_mark_eV": -7.4, "upper_mark_eV": -0.1}, "As 4s": {"electrons_per_atom": 0.5, "centre_eV": -9.35, "lower_mark_eV": -9.6, "upper_mark_eV": -6.9}, "As 4p": {"electrons_per_atom": 1.2, "centre_eV": -5.57, "lower_mark_eV": -6.9, "upper_mark_eV": -2.9}, "O 2p": {"electrons_per_atom": 5.0, "centre_eV": -3.33, "lower_mark_eV": -6.9, "upper_mark_eV": -1.6}}, "shares_within_0.3_eV_of_the_valence_band_top_percent": {"Mo 4d": 51, "O 2p": 42, "As 4p": 2, "As 4s": 1, "Ba 5d": 1, "the rest": 4}, "shares_within_0.3_eV_of_the_conduction_band_bottom_percent": {"Mo 4d": 70, "O 2p": 23, "As 4p": 2, "Ba 5d": 1, "the rest": 4}, "shares_of_the_highest_filled_state_percent": {"Mo 4d": 49, "O 2p": 45, "As 4p": 1, "Ba 5d": 1, "As 4s": 1, "the rest": 3}, "shares_of_the_lowest_empty_state_percent": {"Mo 4d": 70, "O 2p": 21, "As 4p": 3, "Ba 5d": 1, "As 4s": 1, "the rest": 4}}, "ground_state": {"method": "r²SCAN+U", "program": "our DFT code", "energy_above_hull_meV_per_atom": 16, "magnetic_order": "antiferromagnetic"}, "notes_on_the_results": {"notes": ["The highest energy at which Ba 5p holds most of the states is −11.23 eV, and the next band begins 1.45 eV above that.", "The remaining notes are on the crystal's structure and ground state.", "The electrons with a U may settle in several states, and this is the lowest that a search found in this cell."]}, "run_times": {"this_property": ["Our DFT code, r²SCAN+U single point with density of states, 2 runs (24 atoms, 80 k-points, 672-point k-mesh for the density of states, spin-polarised): 1.9 to 2.4 min each on 16 vCPUs (AMD EPYC).", "Of these, the runs added for the analysis of the shells (methods run: r²SCAN+U) used 39 vCPU-minutes.", "Of these, the runs added for the analysis of the band edges (methods run: r²SCAN+U) used 30 vCPU-minutes.", "A calculation may also rest on runs that weren't added for it."]}}